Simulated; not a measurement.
{"formula": "SrAg2PdF6", "space_group": "P2_1/c", "property": "elastic stiffness", "method": {"name": "r²SCAN, from the stresses under strains of about 1% with the atoms relaxed, at 0 K", "program": "dft", "known_error": "In our tests of r²SCAN on semiconductors and insulators without moments, the bulk modulus was typically 6% from the measured one (167 crystals), and the shear modulus 4%, mostly too high (57)."}, "notes": ["The constants are the independent ones, in Voigt's notation, with x along a and y in the plane of a and b.", "The first three moduli are a polycrystal's, as Hill's means of Reuss's and Voigt's bounds, and they give the sound speeds and the Debye temperature. The hydrostatic bulk modulus is a single crystal's, in the limit of zero pressure. The minimum conductivity is Cahill's estimate of what vibrations alone would carry in the same solid fully disordered, at high temperature, and isn't the crystal's.", "An elastically stable crystal can still have unstable vibrations.", "The remaining notes are on the crystal's structure and ground state.", "r²SCAN puts Cu's and Ag's filled d levels too high, so such a compound's gap is typically 1 to 2 eV too narrow, and can close."], "structure": {"cell": {"a": 4.201, "b": 6.037, "c": 12.336, "beta": 99.37}, "sites": [["Ag", "4e", 0.3183, 0.0796, 0.7289], ["Sr", "2a", 0, 0, 0], ["Pd", "2d", 0.5, 0, 0.5], ["F", "4e", 0.1013, 0.6283, 0.9193], ["F", "4e", 0.172, 0.0166, 0.1989], ["F", "4e", 0.4376, 0.1993, 0.9347]], "relaxed_in": "r²SCAN", "starting_structure": "a calculated one from the Alexandria database"}, "values": {"bulk_modulus_GPa": 49.1, "shear_modulus_GPa": 13.9, "young_modulus_GPa": 38.1, "poisson_ratio": 0.37, "elastically_stable": true, "elastic_constants_GPa": {"C11": 93.8, "C12": 41.4, "C13": 51.6, "C22": 55.0, "C23": 34.0, "C33": 74.2, "C44": 9.5, "C55": 21.4, "C66": 14.3, "C15": 18.6, "C25": 1.3, "C35": 14.1, "C46": 3.7}, "density_g_per_cm3": 5.64, "hydrostatic_bulk_modulus_GPa": 45.2, "bulk_modulus_bounds_GPa": [45.2, 53.0], "shear_modulus_bounds_GPa": [12.3, 15.4], "universal_anisotropy_index": 1.4, "bulk_over_shear_modulus": 3.53, "young_moduli_along_x_y_z_GPa": [43.1, 30.4, 40.2], "linear_compressibilities_along_x_y_z_per_TPa": [3.11, 11.2, 7.79], "longitudinal_sound_speed_km_per_s": 3.46, "transverse_sound_speed_km_per_s": 1.57, "mean_sound_speed_km_per_s": 1.77, "debye_temperature_K": 212, "minimum_lattice_thermal_conductivity_W_per_m_K": 0.59}, "ground_state": {"method": "r²SCAN", "program": "dft", "energy_above_hull_meV_per_atom": 58, "magnetic_order": "none"}, "run_times": {"this_property": ["r²SCAN relaxation in a fixed cell for the elastic constants, 9 runs (20 atoms, 72 k-points): from 13 s (1 step) to 48 s (5 steps) on 16 vCPUs, summing to 4.2 min."]}}